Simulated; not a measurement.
{"formula": "Sr8As2N3", "space_group": "C2/m", "property": "orbital make-up of the electronic states", "method": {"name": "r²SCAN+rVV10, with Löwdin's projections of the states", "program": "our DFT code", "known_error": "In our tests on 61 crystals, our DFT code and VASP agreed within 0.05 eV on a centre and 1 point on a share nine times in ten, but another choice of orbitals often changes a share by 10 to 60% of itself, and typically moves a centre by 0.1 eV, or by 0.3 for an early metal's d and 0.7 for a metal's p."}, "notes": ["Our DFT code projects the states on free atoms' orbitals, made orthogonal by Löwdin's method, and our own script averages over energy, so counts and shares are approximate.", "A shell's centre is the mean energy of the middle 80% of its filled states, over all its element's atoms, and its marks are the means around their 10% and 90% points. Its count includes its share of the bonds, so a formally empty shell has one too.", "What a shell has below the lowest energy that is counted, as in the 2s bands of N, O and F, is left out, so its count can be short.", "Energies are from the Fermi level, and states are counted down to −12 eV, or −17 for As 4s. A shell may have gaps between its marks, so its centre is a mean and needn't be a level. Weight in a distant band can pull a mark far out, and the centre too.", "Densities of states are of both spins, and are converged to about 5%, except beside narrow peaks and in dips. Those at the Fermi level are averaged over about 0.1 eV, so beside a steep edge they take in its tail.", "The rest of the states lies in shells that aren't named, such as most elements' outer s, or in no orbital, as between the atoms. Most metals' empty p shells aren't projected on, so their neighbours' counts and shares take in part of that weight.", "The empty d shell of Sr is projected on for the shares, and not for the counts.", "The d shell of Sr is wide enough to take in part of the neighbours' states, so its weight at the Fermi level can be too high.", "The remaining notes are on the crystal's structure and ground state.", "r²SCAN+rVV10 can give a metal moments that are too large, or that the real one lacks, and can choose the wrong order."], "caution": "The crystal's structure or ground state is in some doubt; see the notes after the results.", "structure": {"cell": {"a": 15.06, "b": 7.785, "c": 6.76, "beta": 108.68}, "sites": [["Sr", "4i", 0.0947, 0, 0.4015], ["Sr", "4i", 0.3942, 0, 0.5492], ["Sr", "8j", 0.103, 0.2294, 0.8964], ["As", "4i", 0.262, 0, 0.8196], ["N", "2a", 0, 0, 0], ["N", "4h", 0, 0.2556, 0.5]], "relaxed_in": "r²SCAN+rVV10", "starting_structure": "a calculated one from the Alexandria database"}, "values": {"filled_shells": {"As 4s": {"electrons_per_atom": 1.8, "centre_eV": -10.08, "lower_mark_eV": -10.2, "upper_mark_eV": -9.8}, "As 4p": {"electrons_per_atom": 4.9, "centre_eV": -1.98, "lower_mark_eV": -2.8, "upper_mark_eV": -1.4}, "N 2p": {"electrons_per_atom": 4.8, "centre_eV": -1.93, "lower_mark_eV": -2.7, "upper_mark_eV": -1.5}}, "states_at_the_fermi_level_per_eV_per_atom": 0.098, "mean_states_per_eV_per_atom_in_ranges_from_the_fermi_level": {"−1.5 to 0 eV": 0.2, "−0.3 to 0 eV": 0.14, "0 to 0.3 eV": 0.072, "0 to 1.5 eV": 0.4}, "shares_at_the_fermi_level_percent": {"Sr 4d": 48, "As 4p": 17, "N 2p": 6, "As 4s": 2, "the rest": 28}, "states_at_the_fermi_level_per_eV_per_atom_of_its_element": {"Sr 4d": 0.076, "As 4s": 0.01, "As 4p": 0.11, "N 2p": 0.023}}, "ground_state": {"method": "r²SCAN+rVV10", "program": "our DFT code", "energy_above_hull_meV_per_atom": 110, "magnetic_order": "ferromagnetic", "kind_of_order_is_decided_in_this_method": false}, "notes_on_the_results": {"notes": ["Within 1.5 eV of the Fermi level the density of states, per eV and atom and averaged over about 0.1 eV, is highest (1.44) at the lower end of that range. Unaveraged, it is under 0.002, as in a gap or a very light band, from about −1.22 to −1.02 eV.", "The remaining notes are on the crystal's structure and ground state.", "The magnetic order is undecided, since no order with opposed spins was tried."]}, "run_times": {"this_property": ["Our DFT code, r²SCAN+rVV10 single point with density of states, 2 runs (13 atoms, 150 k-points, 10×10×10 k-mesh for the density of states, spin-polarised): 1.9 to 3.9 min each on 16 vCPUs.", "Of these, the runs added for the analysis of the shells (methods run: r²SCAN+rVV10) used 30 vCPU-minutes.", "Of these, the runs added for the analysis of the Fermi level (methods run: r²SCAN+rVV10) used 63 vCPU-minutes.", "A calculation may also rest on runs that weren't added for it."]}}